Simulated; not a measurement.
{"formula": "SrCaF4", "space_group": "P4/mmm", "property": "refractive index and optical absorption", "method": {"name": "r²SCAN by independent particles, moved to HSE06's gap, without excitons, local fields, phonons or spin–orbit coupling", "program": "dft", "known_error": "In our tests on 54 crystals with direct gaps over 1.2 eV, it missed the refractive index measured below the gap by 3% on average, while Abbe numbers were about a quarter too high, and absorption near the edge was often only half the measured."}, "notes": ["The onsets rest on HSE06's gap, which is too narrow in such halides, and leave out excitons, which lower a real edge and so take back part of that error. In our tests on five, that gap lay from 1.5 eV under the measured edge of absorption to 0.3 above it.", "The remaining notes are on the crystal's structure and ground state.", "The gap of a halide in r²SCAN is typically 25 to 35% too narrow, by our tests."], "values": {"refractive_index_at_long_wavelengths": 1.46, "electronic_permittivity": 2.14, "refractive_index_at_589_nm": 1.47, "birefringence_at_long_wavelengths": 0.001, "birefringence_at_589_nm": 0.001, "abbe_number": 110, "onset_of_direct_absorption_at_1_per_μm_eV": 9.25, "onset_above_band_gap_eV": 0.19, "onset_of_direct_absorption_at_10_per_μm_eV": 9.85, "direct_absorption_at_589_nm_per_μm": 0, "efficiency_of_an_ideal_solar_cell_0.5_μm_thick_by_direct_absorption_percent": 0.0}, "structure": {"cell": {"a": 3.964, "c": 5.647}, "sites": [["Sr", "1a", 0, 0, 0], ["Ca", "1d", 0.5, 0.5, 0.5], ["F", "4i", 0, 0.5, 0.2626]], "relaxed_in": "r²SCAN", "starting_structure": "a calculated one from the Open Quantum Materials Database"}, "ground_state": {"method": "r²SCAN", "program": "dft", "energy_above_hull_meV_per_atom": 16, "magnetic_order": "none"}, "notes_on_the_results": {"notes": ["Every transition is moved up by 1.44 eV, which makes the least direct gap 9.08 eV, as in HSE06. The band gap in HSE06 is 9.05 eV, and without phonons nothing is absorbed between the two.", "The transition across r²SCAN's least direct gap, at Γ, is forbidden or nearly so: its Kane energy 2|p|²/m is under 0.01 eV. The first transition at that point whose mean Kane energy is 1 eV or more lies 0.16 eV higher.", "Up to 16 eV, the mean ε₂, smoothed by 0.1 eV, has peaks of 3.5 at 12.3 eV and 2.6 at 14.4 eV."]}, "run_times": {"this_property": ["HSE06 single point with band energies (6 atoms, 64 k-points, bands at 2 k-points): 9 s on 16 vCPUs (Intel Xeon).", "r²SCAN single point with independent-particle optics (6 atoms, 245 k-points, 58 bands, k·p interpolation between the k-points): 22 s on 4 vCPUs (AMD EPYC).", "r²SCAN single point with independent-particle optics (6 atoms, 245 k-points, 1 k-point for the optics, 26 empty bands): 6 s on 4 vCPUs (AMD EPYC).", "Together these used 4.3 vCPU-minutes."]}}